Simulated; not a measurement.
{"formula": "BaTiO3", "space_group": "Pm-3m", "property": "relaxed structure and ground state", "method": {"name": "RPBE", "program": "dft", "in_general": "The crystal is relaxed with density functional theory in a plane-wave PAW code, using RPBE, a GGA functional, with spin. DFT starts from a learned potential's guess (PET-MAD or PET-OMat) where that lies near the starting structure, and from the starting structure too where the guess goes far. A few collinear magnetic orders are tried wherever a moment survives, and the relaxation keeps the starting symmetry unless such an order lowers it. All this is at 0 K, for perfectly ordered crystals, without zero-point energy, spin–orbit coupling, a Hubbard U or long-range dispersion forces."}, "values": {"volume_Å3_per_atom": 13.34, "density_g_per_cm3": 5.81, "formation_energy_eV_per_atom": -2.887, "band_gap_eV": 1.76, "least_direct_gap_eV": 1.9, "magnetic_order": "none"}, "structure": {"cell": {"a": 4.055}, "sites": [["Ba", "1a", 0, 0, 0], ["Ti", "1b", 0.5, 0.5, 0.5], ["O", "3c", 0, 0.5, 0.5]], "relaxed_in": "RPBE", "starting_structure": "a calculated one from the Materials Project", "before_relaxation": {"space_group": "Pm-3m", "cell": {"a": 3.993}, "sites": [["Ba", "1a", 0, 0, 0], ["Ti", "1b", 0.5, 0.5, 0.5], ["O", "3c", 0, 0.5, 0.5]]}}, "measured": ["Measured at 298 K, in space group P4mm: a = 3.990 Å and c = 4.023 Å (Aimi et al., Journal of the Ceramic Society of Japan, 2020; COD 1559964). The relaxed volume is 4.1% larger. The relaxed crystal is more symmetric than the measured one: its cell's shape differs by strains of up to 0.6%, and its atoms are displaced by up to 0.11 Å."], "notes_on_the_results": {"notes": ["Relaxed BaTiO₃: space group Pm-3m, 5 atoms in the primitive cell, 13.34 Å³ per atom, 5.81 g/cm³", "Neighbours: Ba has 12 O at 2.87 Å [BaO₁₂ cuboctahedron]. Ti has 6 O at 2.03 Å [TiO₆ octahedron]. O has 2 Ti at 2.03 Å (180° apart) and 4 Ba at 2.87 Å. The shortest Ba–Ti distance is 3.51 Å.", "Formation energy: −2.887 eV per atom, from bcc Ba (space group Im-3m), hcp Ti (space group P6_3/mmc) and O₂ molecules.", "Magnetism: no moments survive from a start with parallel spins.", "Band gap (RPBE): 1.76 eV, indirect, from R to Γ. The least direct gap is 1.90 eV, at Γ."]}, "run_times": {"this_calculation": ["The learned potential PET-MAD, first guess at the structure, which DFT may not use (5 atoms): 10 s on 4 vCPUs (AMD EPYC).", "RPBE single point, 2 runs (5 atoms): 1 s (128 k-points, spin-polarised) and 1 s (9×9×9 k-mesh) on 4 vCPUs (AMD EPYC).", "RPBE relaxation (5 atoms, 128 k-points, 4 steps): 3 s on 4 vCPUs (AMD EPYC).", "RPBE single point with band energies, 2 runs (5 atoms, 128 k-points): 1 s (bands at 49 k-points) and 1 s (bands at 4 k-points) on 4 vCPUs (AMD EPYC).", "Together these used 68 vCPU-seconds."]}}